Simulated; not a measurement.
{"series": "A free film of monoclinic (P2₁/c) Hf0.5Zr0.5O2 with (-101) faces, at its crystal's own lattice, bare", "what_changes": "the thickness", "about": "These values are gathered from the members' own records, and the series may have further members that aren't given here. A pair of members is compared in the methods that have both. The methods disagree on it if two put it in opposite orders, each by more than any stated margin, and it's otherwise too close to tell if one is within that margin. Signs are counted likewise. A percentage is null where the mean size is within the margin. Agreement between methods doesn't show that they're right.", "quantities": [{"quantity": "the mean surface energy of its two faces, in J/m²", "methods_and_checks": ["Single points, in VASP unless another code is named, on r²SCAN+rVV10 structures that the learned potential PET-MAD searched, at 0 K with static nuclei. One-shot HSE06 is HSE06's energy and levels on r²SCAN+rVV10's orbitals, without self-consistency. r²SCAN+rVV10's bare surface energies, as means over Wulff shapes, against 17 measured on oxides, nearly all by calorimetry on powders: 28% off on average (our mark is 25%), and 7 are too large in size; the changes between them are 79% off (mark 50%), and 37 of 49 go the right way. This missed our marks. The measurements disagree too: monoclinic ZrO2 has 3.45 J/m² by its heat of solution (Radha et al., 2009), and 1.93 by that of adsorbing water (Drazin and Castro, 2015). r²SCAN+rVV10's shifts of the outer atoms, against 18 from diffraction on TiO2, Al2O3, MgO and ZnO: 64% off on average (our mark is 40%), and 12 are too large in size; 16 of 18 have the right sign. This missed our marks. A search with twice the effort, from another seed, found a lower form, by over 0.02 J/m², in 0 of 40 bare films that keep their phase. The largest gain was 0.00 J/m², or 0% of their mean surface energy. The records give the forms so found, but a film with no such start may have missed as much."], "members": [{"member": "3 layers", "note": "It has left its phase, as it was cut."}, {"member": "4 layers", "note": "It has left its phase, as it was cut."}, {"member": "5 layers", "r²SCAN+rVV10": 1.757, "r²SCAN": 1.533, "PBEsol": 1.428, "LDA": 1.647, "one-shot HSE06": 1.409, "HSE06": 1.405}, {"member": "6 layers", "r²SCAN+rVV10": 1.683, "r²SCAN": 1.487, "PBEsol": 1.356, "LDA": 1.525, "one-shot HSE06": 1.367, "HSE06": 1.363}, {"member": "7 layers", "r²SCAN+rVV10": 1.729, "r²SCAN": 1.536, "PBEsol": 1.401, "LDA": 1.569, "one-shot HSE06": 1.421, "HSE06": 1.418}, {"member": "8 layers", "r²SCAN+rVV10": 1.726, "r²SCAN": 1.528, "PBEsol": 1.403, "LDA": 1.578, "one-shot HSE06": 1.414, "HSE06": 1.411}, {"member": "10 layers", "r²SCAN+rVV10": 1.746, "r²SCAN": 1.524, "PBEsol": 1.417, "LDA": 1.628, "one-shot HSE06": 1.403}, {"member": "12 layers", "r²SCAN+rVV10": 1.746, "r²SCAN": 1.524, "PBEsol": 1.416, "LDA": 1.628, "one-shot HSE06": 1.401}, {"member": "16 layers", "r²SCAN+rVV10": 1.745, "r²SCAN": 1.522, "PBEsol": 1.415, "LDA": 1.627, "one-shot HSE06": 1.398}], "agreement": {"margin": 0.02, "all methods": {"on_each_member's_sign": {"agree": 7, "disagree": 0}, "on_each_pair's_order": {"agree": 6, "disagree": 1, "too_close_to_tell": 14}}, "r²SCAN against r²SCAN+rVV10": {"on_each_member's_sign": {"agree": 7, "disagree": 0}, "on_each_pair's_order": {"agree": 6, "disagree": 0, "too_close_to_tell": 15}, "mean_difference": -0.211, "mean_absolute_difference_as_percent_of_the_mean_size": 12.2, "mean_absolute_difference_in_changes_between_members_as_percent_of_their_mean_size": 61.3}, "PBEsol against r²SCAN+rVV10": {"on_each_member's_sign": {"agree": 7, "disagree": 0}, "on_each_pair's_order": {"agree": 8, "disagree": 0, "too_close_to_tell": 13}, "mean_difference": -0.328, "mean_absolute_difference_as_percent_of_the_mean_size": 18.9, "mean_absolute_difference_in_changes_between_members_as_percent_of_their_mean_size": 10.0}, "LDA against r²SCAN+rVV10": {"on_each_member's_sign": {"agree": 7, "disagree": 0}, "on_each_pair's_order": {"agree": 8, "disagree": 0, "too_close_to_tell": 13}, "mean_difference": -0.133, "mean_absolute_difference_as_percent_of_the_mean_size": 7.7, "mean_absolute_difference_in_changes_between_members_as_percent_of_their_mean_size": 93.2}, "one-shot HSE06 against r²SCAN+rVV10": {"on_each_member's_sign": {"agree": 7, "disagree": 0}, "on_each_pair's_order": {"agree": 6, "disagree": 0, "too_close_to_tell": 15}, "mean_difference": -0.331, "mean_absolute_difference_as_percent_of_the_mean_size": 19.1, "mean_absolute_difference_in_changes_between_members_as_percent_of_their_mean_size": 78.5}, "HSE06 against r²SCAN+rVV10": {"on_each_member's_sign": {"agree": 4, "disagree": 0}, "on_each_pair's_order": {"agree": 3, "disagree": 0, "too_close_to_tell": 3}, "mean_difference": -0.325, "mean_absolute_difference_as_percent_of_the_mean_size": 18.8, "mean_absolute_difference_in_changes_between_members_as_percent_of_their_mean_size": 56.9}}}, {"quantity": "the film's energy over the compound's usual crystal, in meV per cation", "methods_and_checks": ["Single points, in VASP unless another code is named, on r²SCAN+rVV10 structures that the learned potential PET-MAD searched, at 0 K with static nuclei. One-shot HSE06 is HSE06's energy and levels on r²SCAN+rVV10's orbitals, without self-consistency. r²SCAN+rVV10's bare surface energies, as means over Wulff shapes, against 17 measured on oxides, nearly all by calorimetry on powders: 28% off on average (our mark is 25%), and 7 are too large in size; the changes between them are 79% off (mark 50%), and 37 of 49 go the right way. This missed our marks. The measurements disagree too: monoclinic ZrO2 has 3.45 J/m² by its heat of solution (Radha et al., 2009), and 1.93 by that of adsorbing water (Drazin and Castro, 2015). r²SCAN+rVV10's shifts of the outer atoms, against 18 from diffraction on TiO2, Al2O3, MgO and ZnO: 64% off on average (our mark is 40%), and 12 are too large in size; 16 of 18 have the right sign. This missed our marks. A search with twice the effort, from another seed, found a lower form, by over 0.02 J/m², in 0 of 40 bare films that keep their phase. The largest gain was 0.00 J/m², or 0% of their mean surface energy. The records give the forms so found, but a film with no such start may have missed as much."], "members": [{"member": "3 layers", "note": "It has left its phase, as it was cut.", "r²SCAN+rVV10": 1144.2, "r²SCAN": 991.2, "PBEsol": 908.7, "LDA": 1055.0, "one-shot HSE06": 895.0, "HSE06": 892.1}, {"member": "4 layers", "note": "It has left its phase, as it was cut.", "r²SCAN+rVV10": 891.1, "r²SCAN": 784.8, "PBEsol": 713.1, "LDA": 804.4, "one-shot HSE06": 722.3, "HSE06": 719.9}, {"member": "5 layers", "r²SCAN+rVV10": 768.4, "r²SCAN": 670.3, "PBEsol": 624.4, "LDA": 720.3, "one-shot HSE06": 616.1, "HSE06": 614.5}, {"member": "6 layers", "r²SCAN+rVV10": 613.5, "r²SCAN": 541.8, "PBEsol": 494.3, "LDA": 555.9, "one-shot HSE06": 498.3, "HSE06": 496.7}, {"member": "7 layers", "r²SCAN+rVV10": 540.3, "r²SCAN": 479.7, "PBEsol": 437.8, "LDA": 490.2, "one-shot HSE06": 443.9, "HSE06": 443.1}, {"member": "8 layers", "r²SCAN+rVV10": 471.9, "r²SCAN": 417.6, "PBEsol": 383.5, "LDA": 431.4, "one-shot HSE06": 386.6, "HSE06": 385.6}, {"member": "10 layers", "r²SCAN+rVV10": 381.8, "r²SCAN": 333.4, "PBEsol": 309.8, "LDA": 356.0, "one-shot HSE06": 306.7}, {"member": "12 layers", "r²SCAN+rVV10": 318.1, "r²SCAN": 277.7, "PBEsol": 258.1, "LDA": 296.6, "one-shot HSE06": 255.3}, {"member": "16 layers", "r²SCAN+rVV10": 238.4, "r²SCAN": 208.0, "PBEsol": 193.4, "LDA": 222.4, "one-shot HSE06": 191.1}], "agreement": {"margin": 3.0, "all methods": {"on_each_member's_sign": {"agree": 9, "disagree": 0}, "on_each_pair's_order": {"agree": 36, "disagree": 0}}, "r²SCAN against r²SCAN+rVV10": {"on_each_member's_sign": {"agree": 9, "disagree": 0}, "on_each_pair's_order": {"agree": 36, "disagree": 0}, "mean_difference": -73.7, "mean_absolute_difference_as_percent_of_the_mean_size": 12.4, "mean_absolute_difference_in_changes_between_members_as_percent_of_their_mean_size": 12.9}, "PBEsol against r²SCAN+rVV10": {"on_each_member's_sign": {"agree": 9, "disagree": 0}, "on_each_pair's_order": {"agree": 36, "disagree": 0}, "mean_difference": -116.0, "mean_absolute_difference_as_percent_of_the_mean_size": 19.5, "mean_absolute_difference_in_changes_between_members_as_percent_of_their_mean_size": 20.6}, "LDA against r²SCAN+rVV10": {"on_each_member's_sign": {"agree": 9, "disagree": 0}, "on_each_pair's_order": {"agree": 36, "disagree": 0}, "mean_difference": -48.4, "mean_absolute_difference_as_percent_of_the_mean_size": 8.1, "mean_absolute_difference_in_changes_between_members_as_percent_of_their_mean_size": 9.0}, "one-shot HSE06 against r²SCAN+rVV10": {"on_each_member's_sign": {"agree": 9, "disagree": 0}, "on_each_pair's_order": {"agree": 36, "disagree": 0}, "mean_difference": -117.0, "mean_absolute_difference_as_percent_of_the_mean_size": 19.6, "mean_absolute_difference_in_changes_between_members_as_percent_of_their_mean_size": 20.9}, "HSE06 against r²SCAN+rVV10": {"on_each_member's_sign": {"agree": 6, "disagree": 0}, "on_each_pair's_order": {"agree": 15, "disagree": 0}, "mean_difference": -146.0, "mean_absolute_difference_as_percent_of_the_mean_size": 19.8, "mean_absolute_difference_in_changes_between_members_as_percent_of_their_mean_size": 23.8}}}, {"quantity": "the film's gap, in eV", "methods_and_checks": ["Single points, in VASP unless another code is named, on r²SCAN+rVV10 structures that the learned potential PET-MAD searched, at 0 K with static nuclei. One-shot HSE06 is HSE06's energy and levels on r²SCAN+rVV10's orbitals, without self-consistency. The crystals' ionisation energies in HSE06, one-shot or self-consistent, against 9 from photoemission on oxides and GaN: 7% off on average (our mark is 10%), and 3 are too large in size; the changes between them are 71% off (mark 50%), and 24 of 27 go the right way. This missed our marks. A search with twice the effort, from another seed, found a lower form, by over 0.02 J/m², in 0 of 40 bare films that keep their phase. The largest gain was 0.00 J/m², or 0% of their mean surface energy. The records give the forms so found, but a film with no such start may have missed as much. One-shot gaps are wider than self-consistent ones by 10% in TiO2, 32% in CeO2, and within 5% of them in our other compounds that had both."], "members": [{"member": "3 layers", "note": "It has left its phase, as it was cut.", "r²SCAN+rVV10": 4.25, "one-shot HSE06": 5.46, "HSE06": 5.36}, {"member": "4 layers", "note": "It has left its phase, as it was cut.", "r²SCAN+rVV10": 4.43, "one-shot HSE06": 5.64, "HSE06": 5.53}, {"member": "5 layers", "r²SCAN+rVV10": 4.26, "one-shot HSE06": 5.5, "HSE06": 5.42}, {"member": "6 layers", "r²SCAN+rVV10": 4.59, "one-shot HSE06": 5.82, "HSE06": 5.72}, {"member": "7 layers", "r²SCAN+rVV10": 4.48, "one-shot HSE06": 5.7, "HSE06": 5.59}, {"member": "8 layers", "r²SCAN+rVV10": 4.6, "one-shot HSE06": 5.81, "HSE06": 5.71}, {"member": "10 layers", "r²SCAN+rVV10": 4.36, "one-shot HSE06": 5.59}, {"member": "12 layers", "r²SCAN+rVV10": 4.34, "one-shot HSE06": 5.54}, {"member": "16 layers", "r²SCAN+rVV10": 4.3, "one-shot HSE06": 5.49}], "agreement": {"margin": 0.05, "all methods": {"on_each_member's_sign": {"agree": 9, "disagree": 0}, "on_each_pair's_order": {"agree": 27, "disagree": 0, "too_close_to_tell": 9}}, "one-shot HSE06 against r²SCAN+rVV10": {"on_each_member's_sign": {"agree": 9, "disagree": 0}, "on_each_pair's_order": {"agree": 27, "disagree": 0, "too_close_to_tell": 9}, "mean_difference": 1.22, "mean_absolute_difference_as_percent_of_the_mean_size": 27.6, "mean_absolute_difference_in_changes_between_members_as_percent_of_their_mean_size": 12.0}, "HSE06 against r²SCAN+rVV10": {"on_each_member's_sign": {"agree": 6, "disagree": 0}, "on_each_pair's_order": {"agree": 12, "disagree": 0, "too_close_to_tell": 3}, "mean_difference": 1.12, "mean_absolute_difference_as_percent_of_the_mean_size": 25.3, "mean_absolute_difference_in_changes_between_members_as_percent_of_their_mean_size": 12.9}}}, {"quantity": "the crystal's ionisation energy through the film's faces, as their mean, in eV", "methods_and_checks": ["Single points, in VASP unless another code is named, on r²SCAN+rVV10 structures that the learned potential PET-MAD searched, at 0 K with static nuclei. One-shot HSE06 is HSE06's energy and levels on r²SCAN+rVV10's orbitals, without self-consistency. The crystals' ionisation energies in HSE06, one-shot or self-consistent, against 9 from photoemission on oxides and GaN: 7% off on average (our mark is 10%), and 3 are too large in size; the changes between them are 71% off (mark 50%), and 24 of 27 go the right way. This missed our marks. A search with twice the effort, from another seed, found a lower form, by over 0.02 J/m², in 0 of 40 bare films that keep their phase. The largest gain was 0.00 J/m², or 0% of their mean surface energy. The records give the forms so found, but a film with no such start may have missed as much. One-shot gaps are wider than self-consistent ones by 10% in TiO2, 32% in CeO2, and within 5% of them in our other compounds that had both."], "members": [{"member": "3 layers", "note": "It has left its phase, as it was cut."}, {"member": "4 layers", "note": "It has left its phase, as it was cut."}, {"member": "5 layers", "r²SCAN+rVV10": 7.08, "one-shot HSE06": 7.82, "HSE06": 7.78}, {"member": "6 layers", "r²SCAN+rVV10": 6.79, "one-shot HSE06": 7.53, "HSE06": 7.46}, {"member": "7 layers", "r²SCAN+rVV10": 6.7, "one-shot HSE06": 7.44, "HSE06": 7.37}, {"member": "8 layers", "r²SCAN+rVV10": 6.7, "one-shot HSE06": 7.44, "HSE06": 7.37}, {"member": "10 layers", "r²SCAN+rVV10": 6.89, "one-shot HSE06": 7.62}, {"member": "12 layers", "r²SCAN+rVV10": 6.88, "one-shot HSE06": 7.61}, {"member": "16 layers", "r²SCAN+rVV10": 6.89, "one-shot HSE06": 7.62}], "agreement": {"margin": 0.05, "all methods": {"on_each_member's_sign": {"agree": 7, "disagree": 0}, "on_each_pair's_order": {"agree": 17, "disagree": 0, "too_close_to_tell": 4}}, "one-shot HSE06 against r²SCAN+rVV10": {"on_each_member's_sign": {"agree": 7, "disagree": 0}, "on_each_pair's_order": {"agree": 17, "disagree": 0, "too_close_to_tell": 4}, "mean_difference": 0.736, "mean_absolute_difference_as_percent_of_the_mean_size": 10.7, "mean_absolute_difference_in_changes_between_members_as_percent_of_their_mean_size": 3.7}, "HSE06 against r²SCAN+rVV10": {"on_each_member's_sign": {"agree": 4, "disagree": 0}, "on_each_pair's_order": {"agree": 5, "disagree": 0, "too_close_to_tell": 1}, "mean_difference": 0.677, "mean_absolute_difference_as_percent_of_the_mean_size": 9.9, "mean_absolute_difference_in_changes_between_members_as_percent_of_their_mean_size": 7.3}}}, {"quantity": "the mean surface stress, in N/m", "methods_and_checks": ["Single points, in VASP unless another code is named, on r²SCAN+rVV10 structures that the learned potential PET-MAD searched, at 0 K with static nuclei. One-shot HSE06 is HSE06's energy and levels on r²SCAN+rVV10's orbitals, without self-consistency. It hasn't been checked against measurements. A search with twice the effort, from another seed, found a lower form, by over 0.02 J/m², in 0 of 40 bare films that keep their phase. The largest gain was 0.00 J/m², or 0% of their mean surface energy. The records give the forms so found, but a film with no such start may have missed as much."], "members": [{"member": "3 layers", "note": "It has left its phase, as it was cut."}, {"member": "4 layers", "note": "It has left its phase, as it was cut."}, {"member": "5 layers", "r²SCAN+rVV10": 1.57}, {"member": "6 layers", "r²SCAN+rVV10": -1.13}, {"member": "7 layers", "r²SCAN+rVV10": -1.21}, {"member": "8 layers", "r²SCAN+rVV10": -0.92}, {"member": "10 layers", "r²SCAN+rVV10": 1.26}, {"member": "12 layers", "r²SCAN+rVV10": 1.27}, {"member": "16 layers", "r²SCAN+rVV10": 1.33}]}]}